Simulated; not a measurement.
{"formula": "LaAgZn3", "space_group": "P6_3/mmc", "property": "plasma frequency and Fermi velocity", "method": {"name": "r²SCAN", "program": "The DFT code and BoltzTraP2 26.3.1", "known_error": "In our tests on 28 metals, its plasma frequencies missed the measured ones by 13% in the median and were mostly too high, most of all in the magnets Fe and FeSn, at 1.7 and 2.6 times the measured."}, "notes": ["BoltzTraP2 interpolated the bands from 216 irreducible k-points. The sums over the Fermi surface are at 300 K, without spin–orbit coupling. The plasma frequency is Drude's, unscreened. All electrons are taken to have one mean free path λ, which isn't calculated. Correlations that make electrons heavier are left out."], "structure": {"cell": {"a": 6.439, "c": 5.639}, "sites": [["La", "2c", "1/3", "2/3", 0.25], ["Ag", "2a", 0, 0, 0], ["Zn", "6h", 0.8019, 0.6038, 0.25]], "relaxed_in": "r²SCAN", "starting_structure": "a calculated one from the Alexandria database"}, "values": {"plasma_frequency_eV": 3.99, "rms_fermi_velocity_1e5_m_per_s": 4.66, "resistivity_times_mean_free_path_1e-16_ohm_m2": 15.4, "lowest_plasma_frequency_eV": 3.62, "highest_plasma_frequency_eV": 4.63, "resistivity_times_mean_free_path_along_best_axis_1e-16_ohm_m2": 11.1, "resistivity_times_mean_free_path_along_worst_axis_1e-16_ohm_m2": 19.0}, "ground_state": {"method": "r²SCAN", "program": "dft", "energy_above_hull_meV_per_atom": 93, "magnetic_order": "none"}, "notes_on_the_results": {"notes": ["The plasma frequency is 3.62 eV in the ab plane and 4.63 along c, with a root mean square of 3.99. On their own k-mesh, these sums have 0.57 states per eV and atom at the Fermi level.", "The resistivity times λ is 19.0 × 10⁻¹⁶ Ω m² in the ab plane and 11.1 along c, with a harmonic mean of 15.4."]}, "run_times": {"this_property": ["r²SCAN single point with band energies (10 atoms, 252 k-points, bands at 40 k-points): 20 s on 4 vCPUs (Intel Xeon).", "r²SCAN single point with band energies, 4 runs (10 atoms, 252 k-points): from 9 s (bands at 216 k-points) to 37 s (bands at 320 k-points) on 16 vCPUs (Intel Xeon), summing to 83 s.", "BoltzTraP2, band interpolation and Boltzmann transport, 3 runs (10 atoms, 6 bands): from 3 s (40 irreducible k-points) to 5 s (216 irreducible k-points) on 4 vCPUs (AMD EPYC), summing to 12 s.", "Together these used 24 vCPU-minutes."]}}